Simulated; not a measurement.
{"formula": "PdIn", "space_group": "Pm-3m", "property": "relaxed structure and ground state", "method": {"name": "PBE0", "program": "dft", "in_general": "The crystal is relaxed with density functional theory in a plane-wave PAW code, using PBE0, a hybrid functional with a quarter of exact exchange, with spin. DFT starts from a learned potential's guess (PET-MAD or PET-OMat) where that lies near the starting structure, and from the starting structure too where the guess goes far. A few collinear magnetic orders are tried wherever a moment survives, and the relaxation keeps the starting symmetry unless such an order lowers it. All this is at 0 K, for perfectly ordered crystals, without zero-point energy, spin–orbit coupling, a Hubbard U or long-range dispersion forces. Here r²SCAN relaxes each crystal first and searches its magnetic orders. PBE0 then relaxes it again on a coarser k-mesh, and its energy is corrected to the usual mesh by the change that r²SCAN shows between the two. In HSE06, where we tested it, that leaves an error of about 2 meV per atom in an insulator, and up to 20 in a metal. Where both functionals give a crystal no moments and a gap of over 0.15 eV, and r²SCAN shows that the coarser mesh displaces its structure, that is corrected in the same way."}, "notes": ["PBE0 began from r²SCAN's result, and ran on a coarser k-mesh. Its energy is corrected to the usual mesh by the change that r²SCAN shows between the two, which in a metal leaves it uncertain by 5 to 20 meV per atom."], "structure": {"cell": {"a": 3.269}, "sites": [["Pd", "1a", 0, 0, 0], ["In", "1b", 0.5, 0.5, 0.5]], "relaxed_in": "PBE0", "starting_structure": "a calculated one from the Materials Project", "before_relaxation": {"space_group": "Pm-3m", "cell": {"a": 3.272}, "sites": [["Pd", "1a", 0, 0, 0], ["In", "1b", 0.5, 0.5, 0.5]]}}, "values": {"volume_Å3_per_atom": 17.46, "density_g_per_cm3": 10.52, "formation_energy_eV_per_atom": -0.724, "band_gap_eV": 0.0, "magnetic_order": "none"}, "notes_on_the_results": {"notes": ["Relaxed PdIn: space group Pm-3m, 2 atoms in the primitive cell, 17.46 Å³ per atom, 10.52 g/cm³", "Neighbours: Pd has 8 In at 2.83 Å and 6 Pd at 3.27 Å. In has 8 Pd at 2.83 Å and 6 In at 3.27 Å.", "Formation energy: −0.724 eV per atom, from fcc Pd (space group Fm-3m, ferromagnetic in the lowest state that our search found in PBE0, unlike the real metal) and tetragonal In (space group I4/mmm).", "Magnetism: no moments. No lower state with moments came from a search in r²SCAN, or from a start with high spins in PBE0.", "r²SCAN had relaxed the crystal to 17.44 Å³ per atom.", "Band gap (PBE0): none, so it is a metal."]}, "run_times": {"this_calculation": ["r²SCAN single point, 6 runs (2 atoms): from 3 s (1,372 k-points) to 6 s (1,458 k-points, spin-polarised, light settings) on 4 vCPUs (AMD EPYC), summing to 26 s.", "r²SCAN relaxation, 2 runs (2 atoms, 5 steps): 7 s (2,916 k-points) and 10 s (6,912 k-points) on 4 vCPUs (AMD EPYC).", "PBE0 single point, 3 runs (2 atoms, 1,372 k-points): from 33 s to 67 s (spin-polarised) on 16 vCPUs, summing to 2.6 min.", "PBE0 relaxation (2 atoms, 1,372 k-points, 4 steps): 3.4 min on 16 vCPUs (AMD EPYC).", "Together these used 98 vCPU-minutes."]}}